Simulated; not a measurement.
{"formula": "Cd3AsCl3", "space_group": "Pnma", "property": "band gap under pressure", "method": {"name": "r²SCAN+rVV10, from cells of slightly less and more volume with the shape and atoms relaxed, at 0 K", "program": "dft", "known_error": "In our tests of r²SCAN on nine mostly stiff crystals without moments, the gap's dE/d ln V was on average 1.0 eV from the measured one and its dE/dP 7 meV per GPa, though a soft crystal's error per GPa can be many times that."}, "notes": ["The remaining notes are on the crystal's structure and ground state.", "The gap in r²SCAN+rVV10 is typically 20 to 30% too narrow, by our tests."], "caution": "Some of these results are doubtful; see the notes after them.", "structure": {"cell": {"a": 13.183, "b": 8.056, "c": 7.042}, "sites": [["Cd", "4a", 0, 0, 0], ["Cd", "4c", 0.0874, 0.25, 0.5066], ["Cd", "4c", 0.26, 0.25, 0.0053], ["As", "4c", 0.0829, 0.25, 0.1496], ["Cl", "4c", 0.4167, 0.25, 0.8009], ["Cl", "8d", 0.1692, 0.0186, 0.7035]], "relaxed_in": "r²SCAN+rVV10", "starting_structure": "a measured one from the Crystallography Open Database"}, "values": {"gap_slope_with_pressure_meV_per_GPa": 7.1, "gap_slope_with_log_volume_eV": -0.26, "least_direct_gap_slope_with_log_volume_eV": 0.08, "hydrostatic_bulk_modulus_GPa": 36.4}, "ground_state": {"method": "r²SCAN+rVV10", "program": "dft", "energy_above_hull_meV_per_atom": 11, "band_gap_eV": 1.93, "magnetic_order": "none"}, "notes_on_the_results": {"notes": ["With 2% less and more volume (steps of 0.02 in ln V), and the shape and atoms relaxed, the pressure changes by +0.76 and −0.69 GPa, which is a bulk modulus of 36.4 GPa. Each 1% of volume changes a by 0.29%, b by 0.34% and c by 0.37%.", "The r²SCAN+rVV10 gap changes by +5 meV when squeezed and by −6 meV when stretched, so dE/d ln V is −0.26 eV and dE/dP is 7.1 meV per GPa.", "The least direct gap changes by −3 meV when squeezed and by 0 meV when stretched, so its dE/d ln V is 0.08 eV and its dE/dP is −2.2 meV per GPa. The two sides differ, so that slope is rough.", "A slope of under 1 eV in the volume is within the method's error, so even its sign is unsure."]}, "run_times": {"this_property": ["r²SCAN+rVV10 relaxation in a fixed cell, 6 runs (28 atoms, 72 k-points): from 34 s (3 steps) to 74 s (4 steps) on 16 vCPUs (Intel Xeon), summing to 5.4 min.", "r²SCAN+rVV10 single point with band energies, 3 runs (28 atoms, 18 k-points): from 25 s to 37 s (both of those: bands at 35 k-points) on 16 vCPUs (Intel Xeon), summing to 88 s.", "Together these used 1.8 vCPU-hours."]}}